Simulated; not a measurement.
{"title": "Ru dissolved in ε-TaN", "series": ["Guests in ε-TaN, between the sites", "Guests in ε-TaN, on the N site", "Guests in ε-TaN, on the Ta site", "Ru in conducting nitrides, between the sites", "Ru in conducting nitrides, on a metal's site", "Ru in conducting nitrides, on a non-metal's site"], "method": "Plane-wave PAW DFT in our DFT code, in a neutral periodic cell of the ideal crystal, of fixed size, at 0 K, with no zero-point energy or spin–orbit coupling. The learned potential PET-OMat-S 1.0 proposed starting structures, and gives none of the values. r²SCAN relaxed them with quicker settings: a 2×2×2 k-mesh, a smearing of 0.2 eV, coarser grids, larger cores for a host's late metals, and plane waves that fade out around 390 eV. r²SCAN's energies are single points at those structures, on a 5×4×4 mesh (interpolated from a coarser one) with that cutoff at 510 eV and a search for lower electronic and magnetic states, and are extrapolated from a smearing of 0.1 eV to none. PBEsol, RPBE and optB86b-vdW gave single points on the coarse mesh, with spin only where r²SCAN has moments and with those structures stretched to each one's own lattice, and take r²SCAN's correction for the mesh. Tantalum has 13 valence electrons.", "definitions": "A solution energy is that of putting one guest atom in the crystal, and is positive where that costs energy. The guest comes from hexagonal close-packed Ru. A removed host atom goes to a reservoir at either of two limits. Each is where the host meets that pure element (body-centred cubic Ta; N₂ gas) or, if that comes first, where the other element's vacancies cost nothing. Each method has its own limits, which are named as in r²SCAN. These are outer bounds, which ignore antisites, the host's other compounds and any that the guest would form. A relaxation volume is by how much the defect would swell the crystal at a fixed shape (which the bulk modulus also assumes), from the cell's pressure. The strain energy is roughly what that swelling would take off the solution energy, and hasn't been taken off. A route's highest saddle includes the making of any vacancy, and so is its activation energy in equilibrium, along its easiest direction. Routes and sites that aren't listed aren't compared, and may be lower.", "known_errors": "These solution energies haven't been checked against measurements. Interstitials' barriers in compounds haven't been checked against measurements. In compounds, activation energies were on average 51% off the measured ones, and 9 of 10 were too high. That misses our mark for the values. In tests, a final mesh 1.6 times as dense moved 9 solution energies by 0.03 eV on average (0.9% of their size, and 0.06 eV at most). Cells of twice the size moved 15 solution energies by 0.05 eV on average (1.4% of their size, and 0.19 eV at most). VASP in our DFT code's place moved 9 solution energies by 0.01 eV on average (0.3% of their size, and 0.03 eV at most).", "doubts": ["Some of these results are doubtful; see the notes after them."], "host": {"name": "ε-TaN", "structure": "the hexagonal ε phase", "space_group": "P-62m (189)", "r²SCAN lattice constants, Å": [5.201, 5.201, 2.909], "r²SCAN bulk modulus, GPa": 324, "supercell": "270 sites, at least 14.55 Å from their images", "formation energy, eV per atom": {"r²SCAN": -1.35, "PBEsol": -1.34, "RPBE": -0.98, "optB86b-vdW": -1.34}, "r²SCAN mean Bader charges, e": {"Ta": 1.72, "N": -1.72}, "r²SCAN chemical potentials, in eV from the pure elements'": {"Ta-rich": {"Ta": 0.0, "N": -2.7}, "N-rich": {"Ta": -2.7, "N": 0.0}}}, "sites": {"on the Ta site": {"solution energy, eV": {"against pure Ta": {"r²SCAN": 3.31, "PBEsol": 3.28, "RPBE": 3.06, "optB86b-vdW": 3.22}, "Ta-rich": {"r²SCAN": 3.31, "PBEsol": 3.28, "RPBE": 3.06, "optB86b-vdW": 3.22}, "N-rich": {"r²SCAN": 0.61, "PBEsol": 0.6, "RPBE": 1.09, "optB86b-vdW": 0.54}}, "agreement": "r²SCAN, PBEsol, RPBE and optB86b-vdW put its value against pure Ta from 3.06 to 3.31 eV, a spread of 8% of r²SCAN's value.", "in r²SCAN": {"guest's nearest atoms' distances, Å": {"N": [2.08, 2.08, 2.08], "Ta": [2.44]}, "guest's Bader charge, e": 0.09, "guest's Bader volume, Å³": 16.2, "guest's moment, μB": 0.0, "relaxation volume, Å³": -0.7, "those distances in the perfect crystal, Å": {"N": [2.04, 2.04, 2.04]}, "guest's distance from the site, Å": 0.51, "largest move of a host atom, Å": 0.04, "strain energy of the fixed cell, eV": 0.0, "atoms around the guest (x y z from it, Å)": "N 2.02 0.00 -0.50; N -1.01 -1.75 -0.50; N -1.01 1.75 -0.50; Ta 0.00 0.00 2.44; Ta 2.60 -1.49 0.93; Ta 2.60 1.49 0.93; Ta -2.59 -1.50 0.93; Ta -0.01 -3.00 0.93; Ta -2.59 1.50 0.93; Ta -0.01 3.00 0.93; N 2.05 0.00 2.42; N -1.03 -1.78 2.42; N -1.03 1.78 2.42; N 1.58 -2.74 -0.52; N 1.58 2.74 -0.52; N -3.16 0.00 -0.52; Ta 0.00 0.00 -3.44", "each Wyckoff site's energy over the lowest, with the quicker settings, eV": [["1a", 0.0], ["2d", 0.4]]}}, "on the N site": {"solution energy, eV": {"against pure N": {"r²SCAN": 7.93, "PBEsol": 8.0, "RPBE": 6.92, "optB86b-vdW": 7.83}, "Ta-rich": {"r²SCAN": 5.23, "PBEsol": 5.31, "RPBE": 4.96, "optB86b-vdW": 5.15}, "N-rich": {"r²SCAN": 7.93, "PBEsol": 8.0, "RPBE": 6.92, "optB86b-vdW": 7.83}}, "agreement": "r²SCAN, PBEsol, RPBE and optB86b-vdW put its value against pure N from 6.92 to 8.00 eV, a spread of 14% of r²SCAN's value.", "in r²SCAN": {"guest's nearest atoms' distances, Å": {"Ta": [2.2, 2.33, 2.33, 2.68, 2.83, 2.83], "N": [2.27]}, "guest's Bader charge, e": -1.21, "guest's Bader volume, Å³": 17.7, "guest's moment, μB": 0.0, "relaxation volume, Å³": 15.1, "those distances in the perfect crystal, Å": {"Ta": [2.04, 2.16, 2.16, 2.16, 2.16]}, "guest's distance from the site, Å": 0.91, "largest move of a host atom, Å": 0.53, "strain energy of the fixed cell, eV": 0.08, "atoms around the guest (x y z from it, Å)": "Ta 0.97 -1.69 1.02; N -0.29 0.50 -2.20; Ta 0.91 2.00 -0.77; Ta -2.19 0.20 -0.77; Ta 0.75 -1.31 -2.21; Ta 0.78 1.68 2.14; Ta -1.84 0.16 2.14; N 2.40 1.49 0.75; N -2.50 -1.34 0.75; N 2.93 -1.33 0.77; N -0.32 -3.21 0.77; N 0.23 3.26 0.74; N -2.95 1.42 0.74; Ta 3.35 0.21 -0.71; Ta -1.86 -2.80 -0.71"}}, "added, as an interstitial": {"solution energy, eV": {"r²SCAN": 7.82, "PBEsol": 7.9, "RPBE": 7.35, "optB86b-vdW": 7.65}, "agreement": "r²SCAN, PBEsol, RPBE and optB86b-vdW put it from 7.35 to 7.90 eV, a spread of 7% of r²SCAN's value.", "in r²SCAN": {"form": "The guest lies off the sites, 0.95 Å from the nearest. Empty or shared site: N (0.9 Å from the guest). An atom of N (3.2 Å from the guest) lies off the sites, 1.99 Å from an atom of Ta.", "guest's nearest atoms' distances, Å": {"Ta": [2.21, 2.33, 2.33, 2.64], "N": [2.24]}, "guest's Bader charge, e": -1.19, "guest's Bader volume, Å³": 17.8, "guest's moment, μB": 0.0, "relaxation volume, Å³": 21.4, "atoms around the guest (x y z from it, Å)": "Ta 0.96 -1.67 1.08; N -0.29 0.50 -2.16; Ta 0.92 2.02 -0.73; Ta -2.21 0.20 -0.73; Ta 0.75 -1.30 -2.17; Ta 0.82 1.68 2.20; Ta -1.87 0.12 2.20; N 2.42 1.49 0.78; N -2.51 -1.35 0.78; N -1.15 1.99 2.16; N 2.92 -1.33 0.82; N -0.32 -3.21 0.82; N 0.28 3.33 0.72; N -3.02 1.42 0.72; Ta 3.35 0.21 -0.66; Ta -1.87 -2.80 -0.66", "strain energy of the fixed cell, eV": 0.15}}}, "compared": {"Ta-rich": {"lowest of these sites": {"r²SCAN": "Ta site", "PBEsol": "Ta site", "RPBE": "Ta site", "optB86b-vdW": "Ta site"}, "each route's highest saddle over the guest on its lowest site, eV": {"as an interstitial": {"r²SCAN": 7.01, "PBEsol": 6.69, "RPBE": 6.64, "optB86b-vdW": 6.63}, "by Ta vacancies": {"r²SCAN": 6.31, "PBEsol": 6.57, "RPBE": 5.34, "optB86b-vdW": 6.35}}, "lowest of these routes": {"r²SCAN": "by Ta vacancies", "PBEsol": "by Ta vacancies", "RPBE": "by Ta vacancies", "optB86b-vdW": "by Ta vacancies"}}, "N-rich": {"lowest of these sites": {"r²SCAN": "Ta site", "PBEsol": "Ta site", "RPBE": "Ta site", "optB86b-vdW": "Ta site"}, "each route's highest saddle over the guest on its lowest site, eV": {"as an interstitial": {"r²SCAN": 9.71, "PBEsol": 9.38, "RPBE": 8.6, "optB86b-vdW": 9.31}, "by Ta vacancies": {"r²SCAN": 3.61, "PBEsol": 3.88, "RPBE": 3.37, "optB86b-vdW": 3.67}}, "lowest of these routes": {"r²SCAN": "by Ta vacancies", "PBEsol": "by Ta vacancies", "RPBE": "by Ta vacancies", "optB86b-vdW": "by Ta vacancies"}}}, "notes_on_the_results": {"doubts": ["The route as an interstitial has doubts, which its own record lists.", "The route by Ta vacancies has doubts, which its own record lists."]}, "run_times": ["r²SCAN relaxation of the perfect supercell, in our DFT code (270 atoms): 568 s on 16 vCPUs (AMD EPYC).", "r²SCAN single points at the full cutoff, on the fine mesh with a search for lower electronic states, and on the coarse mesh, in our DFT code, 3 runs (270 atoms): 63 to 79 s each on one H200.", "single points in PBEsol, RPBE, optB86b-vdW, in our DFT code, 3 runs (270 atoms): 1,193 to 1,360 s each on 8 vCPUs (AMD EPYC).", "relaxations of a reference crystal or molecule in each functional, in our DFT code, 8 runs (1 to 6 atoms): 5 to 84 s each on 8 vCPUs (AMD EPYC, Intel Xeon).", "a search for single sites' forms with the learned potential PET-OMat-S 1.0, which only proposes structures, 2 runs (270 atoms): 418 to 798 s each on 4 vCPUs (AMD EPYC).", "r²SCAN relaxations of one site, in our DFT code, 2 runs (270 atoms): 1,227 to 2,154 s each on 16 vCPUs (AMD EPYC).", "a search for forms and paths with the learned potential PET-OMat-S 1.0, which only proposes structures (271 atoms): 4,293 s on 8 vCPUs (AMD EPYC).", "a stretch of the search for the lowest path, which is many r²SCAN relaxations and elastic bands, in our DFT code, 21 runs (271 atoms): 2,756 to 17,907 s each on 16 vCPUs (AMD EPYC, AMD EPYC 9755, Intel Xeon).", "a stretch of the search for the lowest path, which is many r²SCAN relaxations and elastic bands, in our DFT code (271 atoms): 273 s on one H100.", "r²SCAN single points at the full cutoff, on the fine mesh with a search for lower electronic states, and on the coarse mesh, in our DFT code, 5 runs (271 atoms): 86 to 156 s each on one H100.", "single points in PBEsol, RPBE, optB86b-vdW, in our DFT code (271 atoms): 120 s on one H100.", "single points in HSE06, in our DFT code (271 atoms): 231 s on one H100."]}